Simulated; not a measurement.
{"formula": "SrGeP2", "space_group": "C2/c", "property": "electric field gradients and quadrupole couplings", "method": {"name": "r²SCAN", "program": "dft", "known_error": "In our tests on 74 crystals, 83 quadrupole couplings of various elements lay typically 10% from the measured ones, and within 25% four times in five, though small ones can be far off."}, "notes": ["The gradients are for atoms at rest. Vzz is the tensor's principal value of largest size. A coupling is the size of eQVzz/h, for the isotope's tabulated quadrupole moment Q (Stone, IAEA, INDC(NDS)-0833, 2021). A site's number counts its element's sites in the structure's order.", "The remaining notes are on the crystal's structure and ground state.", "The gap in r²SCAN is typically 20 to 30% too narrow, by our tests."], "caution": "Some of these results are doubtful; see the notes after them.", "values": {"sites": {"Sr1": {"Vzz_1e21_V_per_m2": 1.52, "asymmetry": 0.49, "isotope": "87Sr", "quadrupole_coupling_size_MHz": 11.2, "highest_NQR_line_MHz": 1.83}, "Sr2": {"Vzz_1e21_V_per_m2": -1.08, "asymmetry": 0.74, "isotope": "87Sr", "quadrupole_coupling_size_MHz": 7.95, "highest_NQR_line_MHz": 1.26}, "Ge1": {"Vzz_1e21_V_per_m2": -1.75, "asymmetry": 0.91, "Vzz_axis": "at 27° to its shortest bond (to P)", "isotope": "73Ge", "quadrupole_coupling_size_MHz": 8.29, "highest_NQR_line_MHz": 1.28}, "Ge2": {"Vzz_1e21_V_per_m2": 1.44, "asymmetry": 0.57, "Vzz_axis": "towards a neighbouring P", "isotope": "73Ge", "quadrupole_coupling_size_MHz": 6.84, "highest_NQR_line_MHz": 1.11}, "P1": {"Vzz_1e21_V_per_m2": -9.77, "asymmetry": 0.49}, "P2": {"Vzz_1e21_V_per_m2": -7.57, "asymmetry": 0.64}, "P3": {"Vzz_1e21_V_per_m2": -9.78, "asymmetry": 0.53}, "P4": {"Vzz_1e21_V_per_m2": -8.66, "asymmetry": 0.78}, "P5": {"Vzz_1e21_V_per_m2": -8.62, "asymmetry": 0.65}}}, "structure": {"cell": {"a": 10.6, "b": 10.542, "c": 14.152, "beta": 100.62}, "sites": [["Sr", "8f", 0.0187, 0.1719, 0.3918], ["Sr", "8f", 0.2037, 0.4539, 0.1185], ["Ge", "8f", 0.1028, 0.1875, 0.6581], ["Ge", "8f", 0.1441, 0.4369, 0.8393], ["P", "4e", 0, 0.4187, 0.25], ["P", "4e", 0, 0.9437, 0.25], ["P", "8f", 0.0274, 0.3323, 0.9407], ["P", "8f", 0.1901, 0.045, 0.5605], ["P", "8f", 0.2392, 0.194, 0.2467]], "relaxed_in": "r²SCAN", "starting_structure": "a calculated one from the Alexandria database"}, "ground_state": {"method": "r²SCAN", "program": "dft", "energy_above_hull_meV_per_atom": 42, "magnetic_order": "none"}, "notes_on_the_results": {"notes": ["By Löwdin's projections, Ge1's p orbital along the axis of Vzz holds 0.82 electrons, and the two across it 0.81 each on average; Ge2's p orbital along the axis of Vzz holds 0.79 electrons, and the two across it 0.82 each on average. These counts move charge from anions to cations, so they compare only between sites with like neighbours, and to about 0.03 electron. In our tests an imbalance of under 0.2 electron followed the gradient poorly.", "Where the asymmetry is near 1, Vzz's sign and axis say little."]}, "run_times": {"this_property": ["r²SCAN single point with electric field gradients (32 atoms, 50 k-points): 19 s on 16 vCPUs (AMD EPYC).", "r²SCAN single point (32 atoms, 50 k-points): 31 s on 16 vCPUs (AMD EPYC).", "Together these used 13 vCPU-minutes."]}}